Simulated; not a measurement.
{"formula": "Mg2Pd2Zn", "space_group": "Immm", "property": "plasma frequency and Fermi velocity", "method": {"name": "r²SCAN", "program": "The DFT code and BoltzTraP2 26.3.1", "known_error": "In our tests on 28 metals, its plasma frequencies missed the measured ones by 13% in the median and were mostly too high, most of all in the magnets Fe and FeSn, at 1.7 and 2.6 times the measured."}, "notes": ["BoltzTraP2 interpolated the bands from 407 irreducible k-points. The sums over the Fermi surface are at 300 K, without spin–orbit coupling. The plasma frequency is Drude's, unscreened. All electrons are taken to have one mean free path λ, which isn't calculated. Correlations that make electrons heavier are left out."], "values": {"plasma_frequency_eV": 6.68, "rms_fermi_velocity_1e5_m_per_s": 9.53, "resistivity_times_mean_free_path_1e-16_ohm_m2": 11.5, "lowest_plasma_frequency_eV": 5.24, "highest_plasma_frequency_eV": 7.9, "resistivity_times_mean_free_path_along_best_axis_1e-16_ohm_m2": 8.55, "resistivity_times_mean_free_path_along_worst_axis_1e-16_ohm_m2": 16.6}, "structure": {"cell": {"a": 4.019, "b": 5.627, "c": 7.549}, "sites": [["Mg", "4i", 0, 0, 0.3031], ["Pd", "4g", 0, 0.2629, 0], ["Zn", "2b", 0, 0.5, 0.5]], "relaxed_in": "r²SCAN", "starting_structure": "a calculated one from the Alexandria database"}, "ground_state": {"method": "r²SCAN", "program": "dft", "energy_above_hull_meV_per_atom": 61, "magnetic_order": "none"}, "notes_on_the_results": {"notes": ["The plasma frequency is 7.90 eV along a, 6.61 along c and 5.24 along b, with a root mean square of 6.68. On their own k-mesh, these sums have 0.32 states per eV and atom at the Fermi level.", "The resistivity times λ is 8.55 × 10⁻¹⁶ Ω m² along a, 12.0 along c and 16.6 along b, with a harmonic mean of 11.5."]}, "run_times": {"this_property": ["r²SCAN single point with band energies, 3 runs (5 atoms, 576 k-points): from 10 s (bands at 152 k-points) to 22 s (bands at 320 k-points) on 4 vCPUs (AMD EPYC), summing to 50 s.", "BoltzTraP2, band interpolation and Boltzmann transport, 2 runs (5 atoms, 4 bands): 11 s (152 irreducible k-points) and 11 s (407 irreducible k-points) on 4 vCPUs (AMD EPYC).", "Together these used 4.8 vCPU-minutes."]}}